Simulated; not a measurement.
{"formula": "Ca6P3O", "space_group": "Cmc2_1", "property": "plasma frequency and Fermi velocity", "method": {"name": "r²SCAN+rVV10", "program": "The DFT code and BoltzTraP2 26.3.1", "known_error": "In our tests on 28 metals, its plasma frequencies missed the measured ones by 13% in the median and were mostly too high, most of all in the magnets Fe and FeSn, at 1.7 and 2.6 times the measured."}, "notes": ["BoltzTraP2 interpolated the bands from 80 irreducible k-points. The sums over the Fermi surface are at 300 K, without spin–orbit coupling. The plasma frequency is Drude's, unscreened. All electrons are taken to have one mean free path λ, which isn't calculated. Correlations that make electrons heavier are left out.", "These are the figures of the magnetic order that is given, and can change much with that order."], "caution": "The crystal's structure or ground state is in some doubt; see the notes after the results.", "values": {"plasma_frequency_eV": 1.54, "rms_fermi_velocity_1e5_m_per_s": 2.73, "resistivity_times_mean_free_path_1e-16_ohm_m2": 62.8, "lowest_plasma_frequency_eV": 1.08, "highest_plasma_frequency_eV": 2.05, "resistivity_times_mean_free_path_along_best_axis_1e-16_ohm_m2": 38.5, "resistivity_times_mean_free_path_along_worst_axis_1e-16_ohm_m2": 112, "spin_polarisation_of_current_percent": 57}, "structure": {"cell": {"a": 11.118, "b": 13.734, "c": 6.687}, "sites": [["Ca", "4a", 0, 0.0413, 0], ["Ca", "4a", 0, 0.2174, 0.4853], ["Ca", "8b", 0.1485, 0.2616, 1.0004], ["Ca", "8b", 0.1561, 0.4812, 0.4696], ["P", "4a", 0, 0.3844, 0.7511], ["P", "8b", 0.1828, 0.1067, 0.6972], ["O", "4a", 0, 0.1822, 0.1586]], "relaxed_in": "r²SCAN+rVV10", "starting_structure": "a calculated one from the Alexandria database"}, "ground_state": {"method": "r²SCAN+rVV10", "program": "dft", "energy_above_hull_meV_per_atom": 115, "magnetic_order": "ferromagnetic", "kind_of_order_is_decided_in_this_method": false}, "notes_on_the_results": {"notes": ["The plasma frequency is 2.05 eV along c, 1.33 along a and 1.08 along b, with a root mean square of 1.54.", "The resistivity times λ is 38.5 × 10⁻¹⁶ Ω m² along c, 77.9 along a and 112 along b, with a harmonic mean of 62.8.", "The mean plasma frequency is 1.37 eV for the majority spin and 0.72 eV for the minority spin, which add in squares. In these sums the two spins have 0.20 and 0.11 states per eV and atom, with root-mean-square velocities of 3.03 and 2.10 × 10⁵ m/s. With one relaxation time, the current's spin polarisation is 57%, in favour of the majority spin.", "The remaining notes are on the crystal's structure and ground state.", "The magnetic order is undecided, since a rougher run with opposed spins, which are slight within the atomic spheres, ended near or below parallel spins and wasn't followed up. DFT often gives a metal weak moments that the real one lacks, so this one's may not be real."]}, "run_times": {"this_property": ["r²SCAN+rVV10 single point with band energies, 3 runs (20 atoms, 192 k-points, spin-polarised): from 1.8 min (bands at 39 k-points) to 3.5 min (bands at 320 k-points) on 16 vCPUs (Intel Xeon), summing to 7.2 min.", "BoltzTraP2, band interpolation and Boltzmann transport, 2 runs (20 atoms, 11 bands): 2 s (39 irreducible k-points) and 3 s (80 irreducible k-points) on 4 vCPUs (AMD EPYC).", "Together these used 1.9 vCPU-hours."]}}